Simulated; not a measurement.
{"formula": "K2TiHF7", "space_group": "P2_1/m", "property": "effective masses", "method": {"name": "r²SCAN without spin–orbit coupling or phonons, as the bare bands' conductivity masses, averaged over each edge's carriers at 300 K", "program": "The DFT code and BoltzTraP2 26.3.1"}, "notes": ["A carrier's mass is the harmonic mean over directions.", "The distance to the next band is the least at one k-point, among the states within 0.1 eV of the edge.", "Values are capped at 50 mₑ. A heavier mass is only rough, and the interpolation's noise can make it far too light.", "Coordinates of k are in the reciprocal axes of the conventional cell.", "The remaining notes are on the crystal's structure and ground state.", "The gap of a halide in r²SCAN is typically 25 to 35% too narrow, by our tests."], "caution": "Some of these results are doubtful; see the notes after them.", "structure": {"cell": {"a": 6.247, "b": 5.897, "c": 8.795, "beta": 99.77}, "sites": [["K", "2e", 0.1785, 0.25, 0.166], ["K", "2e", 0.7658, 0.25, 0.5098], ["Ti", "2e", 0.3046, 0.25, 0.7137], ["H", "2e", 0.656, 0.25, 0.957], ["F", "2e", 0.2138, 0.25, 0.4993], ["F", "2e", 0.4091, 0.25, 0.93], ["F", "2e", 0.8097, 0.25, 0.9565], ["F", "4f", 0.0989, 0.027, 0.727], ["F", "4f", 0.4908, 0.5267, 0.312]], "relaxed_in": "r²SCAN", "starting_structure": "a calculated one from the Materials Project"}, "values": {"electron_mass_mₑ": "over 50", "electron_masses_by_direction_mₑ": {"at 7° from c": "over 50", "across that direction": "over 50"}, "electron_density_of_states_mass_mₑ": 48, "effective_density_of_conduction_states_at_300_K_per_cm3": 8.4e+21, "conduction_bottom_at": "zone-boundary point k = (0.5, 0.5, 0)", "distance_to_the_next_conduction_band_eV": 0.0, "hole_mass_mₑ": 22, "hole_masses_by_direction_mₑ": {"along b": 13, "along a": 18, "normal to the ab plane": "over 50"}, "hole_density_of_states_mass_mₑ": 29, "effective_density_of_valence_states_at_300_K_per_cm3": 3.9e+21, "valence_top_at": "zone-boundary point k = (0, 0, 0.5)", "distance_to_the_next_valence_band_eV": 0.0}, "ground_state": {"method": "r²SCAN", "program": "dft", "energy_above_hull_meV_per_atom": 0, "magnetic_order": "none"}, "notes_on_the_results": {"notes": ["The conduction band comes within 0.02 eV of its bottom at the zone-boundary point k = (0, 0, 0.5) too.", "Electrons, whose edge lies at the zone-boundary point k = (0.5, 0.5, 0): 320 mₑ at 7° from c and 95 across that direction, with a harmonic mean of 120. Their band comes within 0.02 eV of that edge at the zone-boundary point k = (0, 0, 0.5), where the gap counts as direct. Their density-of-states mass, with all bands and valleys, is 48.2 mₑ. Two bands meet at the edge.", "Holes, whose edge lies at the zone-boundary point k = (0, 0, 0.5): 12.7 mₑ along b, 17.5 along a and 430 normal to the ab plane, with a harmonic mean of 21.7. Their density-of-states mass, with all bands and valleys, is 28.9 mₑ. At the edge's own wavevector, the next band lies 0.01 eV lower. Among the states within 0.1 eV of the edge, that vertical distance falls to zero."], "on_the_method": {"known_error": "We have no test on bands as narrow as its electrons' and holes', whose masses depend strongly on the functional, and whose real carriers often hop as small polarons."}}, "run_times": {"this_property": ["r²SCAN single point with band energies, 4 runs (22 atoms, 36 k-points): from 9 s (bands at 55 k-points) to 21 s (bands at 320 k-points) on 16 vCPUs (AMD EPYC), summing to 67 s.", "r²SCAN single point with band energies (22 atoms, 36 k-points, bands at 1 k-point): 15 s on 4 vCPUs (AMD EPYC).", "BoltzTraP2, band interpolation and Boltzmann transport (22 atoms, 17 bands, 303 irreducible k-points): 5 s on 4 vCPUs (AMD EPYC).", "Together these used 19 vCPU-minutes."]}}